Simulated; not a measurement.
{"formula": "Cs2GeCl6", "space_group": "Fm-3m", "property": "Seebeck coefficient against doping and temperature", "of": {"carriers": "holes"}, "method": {"name": "Boltzmann equation at a constant relaxation time, on HSE06's bands with spin–orbit coupling, as our own script fitted them to its levels and r²SCAN's", "program": "The DFT code and BoltzTraP2 26.3.1", "known_error": "In our only tests with gaps over 1 eV in r²SCAN, on three oxides and TiCoSb, whose gaps reach 2.2 eV, it fell short of all 14 measured coefficients, typically by a third."}, "notes": ["BoltzTraP2 interpolated the bands from 34 k-points that symmetry leaves distinct, and misses further points near the edges by about 1 meV.", "Each mass is that of one parabolic band with as many holes and the same conductivity or Seebeck coefficient.", "While one sign of carrier conducts, the coefficient depends on how the relaxation time changes with energy, and not on its length. The second set of values has scattering in proportion to the density of states, which in doped crystals missed measurements by more, nearly always falling short, and sometimes had the wrong sign.", "Doping only moves the Fermi level in the static crystal's bands, which is crude at 10²¹ per cm³. Phonon drag and polarons are left out, and whether the crystal can be so doped or so heated isn't calculated.", "The remaining notes are on the crystal's structure and ground state.", "The gap of a halide in r²SCAN+rVV10 is typically 25 to 35% too narrow, by our tests."], "caution": "Some of these results are doubtful; see the notes after them.", "structure": {"cell": {"a": 10.147}, "sites": [["Cs", "8c", 0.25, 0.25, 0.25], ["Ge", "4a", 0, 0, 0], ["Cl", "24e", 0.2281, 0, 0]], "relaxed_in": "r²SCAN+rVV10", "starting_structure": "a measured one from the Crystallography Open Database"}, "values": {"net_doping_per_cm3": [1e+18, 1e+19, 1e+20, 1e+21], "seebeck_coefficient_microvolt_per_K": {"300 K": [737, 539, 342, 154], "600 K": [802, 604, 406, 208], "900 K": [836, 638, 439, 241]}, "seebeck_coefficient_with_scattering_by_density_of_states_microvolt_per_K": {"300 K": [661, 464, 273, 115], "600 K": [761, 563, 365, 175], "900 K": [809, 611, 413, 218]}, "conductivity_over_relaxation_time_1e18_per_ohm_m_s": {"300 K": [0.01, 0.1, 1.0, 9.5], "600 K": [0.0078, 0.078, 0.78, 7.3], "900 K": [0.0062, 0.062, 0.61, 5.8]}, "fermi_level_below_the_valence_band_top_eV": {"300 K": [-0.15, -0.09, -0.03, 0.04], "600 K": [-0.37, -0.25, -0.13, 0.0], "900 K": [-0.6, -0.43, -0.25, -0.06]}, "conductivity_mass_in_electron_masses": {"300 K": [2.8, 2.8, 2.8, 3.0], "600 K": [3.6, 3.6, 3.6, 3.9], "900 K": [4.6, 4.6, 4.6, 4.9]}, "seebeck_mass_in_electron_masses": {"300 K": [6.6, 6.6, 6.6, 6.3], "600 K": [5.5, 5.5, 5.4, 5.2], "900 K": [4.7, 4.7, 4.7, 4.5]}, "highest_power_factor_over_relaxation_time_1e10_W_per_m_K2_s": {"300 K": 23, "600 K": 32, "900 K": 34}, "doping_at_that_power_factor_per_cm3": {"300 K": 8e+20, "600 K": 1e+21, "900 K": 1e+21}, "seebeck_coefficient_at_that_power_factor_microvolt_per_K": {"300 K": 169, "600 K": 208, "900 K": 241}, "gap_of_these_bands_eV": 3.44}, "ground_state": {"method": "r²SCAN+rVV10", "program": "dft", "energy_above_hull_meV_per_atom": 0, "magnetic_order": "none"}, "notes_on_the_results": {"notes": ["The bands are r²SCAN's, corrected by a fit to HSE06's own levels at 33 k-points. Near the edges the fit misses a point that is left out of it by about 4 meV, on average.", "The bands have a gap of 3.44 eV, against a gap of 2.53 eV in r²SCAN with spin–orbit coupling.", "Within 0.3 eV of their top, the valence bands have maxima at Γ (one valley, shared by 2 bands) and at Γ (one valley, 0.08 eV lower).", "The highest power factor is sought among the dopings of 10¹⁷ to 10²¹ per cm³ that give the coefficient the carriers' own sign, and leave the Fermi level within 0.5 eV of the gap. At 600 and 900 K it is still rising at one of those limits."]}, "run_times": {"this_property": ["r²SCAN single point, 2 runs (9 atoms): 6 s (4×4×4 k-mesh) and 7 s (6×6×6 k-mesh) on 4 vCPUs (AMD EPYC).", "r²SCAN single point with band energies, 2 runs (9 atoms, 4×4×4 k-mesh): 6 s (bands at 20 k-points) and 6 s (bands at 2 k-points) on 4 vCPUs (AMD EPYC).", "r²SCAN+SOC single point with band energies, 2 runs (9 atoms, 4×4×4 k-mesh): 10 s (bands at 16 k-points) and 14 s (bands at 44 k-points) on 16 vCPUs (AMD EPYC).", "r²SCAN+SOC single point with band energies, 2 runs (9 atoms, 4×4×4 k-mesh): 11 s (bands at 2 k-points) and 12 s (bands at 3 k-points) on 4 vCPUs (AMD EPYC).", "Gaussian-process model of a hybrid's correction to the bands, 3 runs: 1 to 2 s each on 4 vCPUs (AMD EPYC), summing to 4 s.", "HSE06+SOC single point with band energies, 2 runs (9 atoms, 16 k-points, light settings): 32 s (bands at 2 k-points) and 73 s (bands at 28 k-points) on 16 vCPUs (AMD EPYC).", "BoltzTraP2, band interpolation and Boltzmann transport (9 atoms, 12 bands, 34 irreducible k-points): 6 s on 4 vCPUs (AMD EPYC).", "BoltzTraP2, band interpolation and search for valleys (9 atoms, 12 bands, 34 irreducible k-points): 2 s on 4 vCPUs (AMD EPYC).", "Together these used 38 vCPU-minutes."]}}